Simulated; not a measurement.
{"formula": "Mg9Ag11Al4", "space_group": "Cmmm", "property": "Bader charges", "method": {"name": "r²SCAN, with Bader's analysis of the density", "program": "our DFT code", "known_error": "In our tests on over 100 crystals, our DFT code's and VASP's mean charges of an element differed by 0.01 e in the median, and by about 0.3 e at most, in perchlorates, where our DFT code's match a calculation with all the electrons."}, "notes": ["Sites are numbered by element in the order of the structure's list, and are given only where an element's atoms differ by 0.05 e or more.", "A Bader charge is not an oxidation state: in a salt it's usually smaller, and in an alloy it also counts how the atoms share the space.", "Our own script averages the atoms' charges, and gives any maximum of the density on a bond between two like atoms of a non-metal or metalloid to those atoms.", "Electrons between the atoms, as in an electride, count as an atom's unless the density has a maximum there."], "values": {"mean_charges_e": {"Mg": 1.53, "Ag": -1.51, "Al": 0.7}, "charges_of_unlike_sites_e": {"Mg1": 1.48, "Mg2": 1.53, "Mg3": 1.55, "Ag1": -1.98, "Ag2": -1.32, "Ag3": -1.6, "Ag4": -1.59, "Ag5": -1.4}, "mean_basin_volumes_Å3": {"Mg": 6.6, "Ag": 28.4, "Al": 14.2}}, "structure": {"cell": {"a": 13.613, "b": 20.669, "c": 3.045}, "sites": [["Mg", "2a", 0, 0, 0], ["Mg", "8p", 0.1117, 0.2356, 0], ["Mg", "8p", 0.1224, 0.4187, 0], ["Ag", "2c", 0.5, 0, 0.5], ["Ag", "4h", 0.2286, 0, 0.5], ["Ag", "4j", 0, 0.1253, 0.5], ["Ag", "4j", 0, 0.3295, 0.5], ["Ag", "8q", 0.2269, 0.322, 0.5], ["Al", "8p", 0.161, 0.0987, 0]], "relaxed_in": "r²SCAN", "starting_structure": "a calculated one from the Alexandria database"}, "ground_state": {"method": "r²SCAN", "program": "our DFT code", "energy_above_hull_meV_per_atom": 52, "magnetic_order": "none"}, "run_times": {"this_property": ["Our DFT code, r²SCAN single point with Bader charges (24 atoms, 216 k-points): 26 s on 16 vCPUs (Intel Xeon)."]}}